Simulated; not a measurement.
{"formula": "Ba5Pt2Ag", "space_group": "I4/mcm", "property": "electric field gradients and quadrupole couplings", "method": {"name": "r²SCAN", "program": "dft", "known_error": "These runs use's own PAW data, which differ from the ground state's."}, "notes": ["The gradients are for atoms at rest. Vzz is the tensor's principal value of largest size. A coupling is the size of eQVzz/h, for the isotope's tabulated quadrupole moment Q (Stone, IAEA, INDC(NDS)-0833, 2021). A site's number counts its element's sites in the structure's order.", "Spin–orbit coupling is left out, which can move the gradients at and beside Pt. In our tests it moved some heavy elements' by next to nothing, and Bi's in Bi₂Se₃ by over half.", "We haven't compared a gradient at Pt with measurement, so the known error doesn't cover it."], "caution": "Some of these results are doubtful; see the notes after them.", "values": {"sites": {"Ba1": {"Vzz_1e21_V_per_m2": 6.99, "asymmetry": 0.0, "isotope": "137Ba", "quadrupole_coupling_size_MHz": 39.9, "highest_NQR_line_MHz": 19.9}, "Ba2": {"Vzz_1e21_V_per_m2": -3.86, "asymmetry": 0.29, "isotope": "137Ba", "quadrupole_coupling_size_MHz": 22.0, "highest_NQR_line_MHz": 11.2}, "Pt": {"Vzz_1e21_V_per_m2": -12.5, "asymmetry": 0.42, "Vzz_axis": "at right angles to c (towards a neighbouring Pt)"}, "Ag": {"Vzz_1e21_V_per_m2": -4.97, "asymmetry": 0.0}}}, "structure": {"cell": {"a": 8.577, "c": 16.011}, "sites": [["Ba", "4c", 0, 0, 0], ["Ba", "16l", 0.1679, 0.6679, 0.1319], ["Pt", "8h", 0.3706, 0.8706, 0], ["Ag", "4a", 0, 0, 0.25]], "relaxed_in": "r²SCAN", "starting_structure": "a calculated one from the Alexandria database"}, "ground_state": {"method": "r²SCAN", "program": "dft", "energy_above_hull_meV_per_atom": 44, "magnetic_order": "none"}, "notes_on_the_results": {"notes": ["By Löwdin's projections in the DFT code, Pt's d orbitals hold 9.18 electrons, and dxy + dx²−y² − (dxz + dyz)/2 − dz² is +0.01, with z along the axis of Vzz. These counts move charge from anions to cations, so they compare only between sites with like neighbours, and to about 0.03 electron. A positive imbalance makes Vzz more positive, but uneven p orbitals, which aren't counted, often outweigh it.", "The gradient at Pt is what is left of large parts that cancel.", "At Ba1, Ba2 and Ag, a coarser mesh of k-points may change the gradient by up to a quarter, or by 0.04 × 10²¹ V/m² where it is small."]}, "run_times": {"this_property": ["r²SCAN single point with electric field gradients (16 atoms, 392 k-points): 3.8 min on 4 vCPUs (Intel Xeon).", "r²SCAN single point with electric field gradients on a coarser k-mesh as a check (16 atoms, 147 k-points): 42 s on 4 vCPUs (Intel Xeon).", "r²SCAN single point (16 atoms, 147 k-points): 62 s on 4 vCPUs (Intel Xeon).", "Together these used 22 vCPU-minutes."]}}